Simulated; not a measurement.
{"film": "amorphous In–Ga oxide (In:Ga = 3:1)", "defect": "one H in an oxygen vacancy", "method": "Plane-wave PAW DFT in VASP 6.6.1, with the potentials In_d, Ga_d_GW, Zn, O and H, at 450 eV, in a periodic amorphous cell of about 72 metal atoms, made self-consistent at the one k-point (¼, ¼, ¼). Each run begins with a rough one in PBEsol, which in a charged cell gives a BRMIX warning, as it starts from neutral atoms. Every run is a single point at a structure that r²SCAN relaxed in our DFT code, in a cell that a learned potential had quenched. A defect's structure is a minimum from a search about one site. It needn't be the lowest there, nor its charge the stable one. The cell has one defect for about 100 O, and a uniform background cancels any charge. Its O are matched to the perfect film's by the least movement, which also names any vacant site, and a distance from the defect is from the nearest of that site and its H. r²SCAN and LAK are meta-GGAs, and HSE06 is a screened hybrid. A quadrupole coupling, as NMR sees it, is C_Q = eQV_zz/h, where V_zz is the largest principal value in size of the electric field gradient at the nucleus, with the atoms at rest and no spin. η is that tensor's asymmetry, from 0 to 1, and near 1 the sign of C_Q means little. Q is 2.85783 for ²H, −25.58 for ¹⁷O, 772 for ¹¹⁵In, 107 for ⁷¹Ga and 122 for ⁶⁷Zn, in mb (Pyykkö, Mol. Phys. 116, 1328, 2018), the last good to 8%. The cores are frozen, so their polarisation is left out. The atoms described are any H, any hydroxyl's O, the nearest metal to any H on metal and, where electrons are trapped, the nearby metal or pair of metals whose spheres gain most s electrons in r²SCAN. Beside an H, those must also match the metals that hold the electrons in our DFT code. If that leaves no O or no metal, the most changed one is added, which is that within 4 Å whose 1s level the defect moves most, up or down. In, Ga and Zn count as bonded to O within 2.65, 2.35 and 2.5 Å, and to H within 2.45, 2.2 and 2.25, and H to O within 1.3.", "film's_making": "The film is modelled by 8 cubic, periodic and stoichiometric cells of 180 atoms, with no surface and no hydrogen of their own. A learned potential cooled each from a melt, at 10 K/ps from 1,900 to 700 K, at no pressure. r²SCAN relaxed the cells to zero pressure, though a cube keeps a shear stress of about 1 GPa, and aged them: it put a vacancy (neutral, and +2) or a proton at each O, or a hydride beside each metal atom, relaxed, undid that and relaxed again, and kept any form that was over 0.04 eV lower with no O–O or metal–metal bond. A wider search can still find lower ones. A sputtered or ALD film isn't made so, and its structure may differ.", "known_errors": "Against PySCF's r²SCAN with all electrons in 11 small molecules, the gradients at In, Ga and Zn were on average 10 to 12% too small with the usual potentials, and 2 to 4% with semicore ones, which free the next s and p shells. With either they were about 4% too small at O, and 3% too large at H. In four cells of amorphous InGaZnO₄, semicore potentials raised In's by 10%, Ga's by 9% and Zn's by 4%. No value here is corrected for that. In five defects' cells with the usual potentials, a cutoff of 600 eV or four k-points moved an element's in r²SCAN by under 1% on average. No larger cell was tried, and no second code has repeated a film.", "lab_check": "Against seven measured couplings of Zn, Ga and O in crystalline oxides and hydroxides, r²SCAN's median miss was 20%, which misses our bar of 15%, LAK's 20% and HSE06's 18%. r²SCAN's were 20 to 26% too small at three Ga, 43% at the one Zn, and up to 17% too large at three O. With semicore potentials, which we tried afterwards, its median miss was 18%. We found none at In or H, or in a film.", "series": "Quadrupole couplings: single H atoms in oxygen vacancies in amorphous In–Ga oxide (In:Ga = 3:1)", "cell": {"name": "cell 6, site 169", "atoms_with_no_defect": "In54 Ga18 O108", "side_Å": 13.28, "film's_density_g/cm³": 6.51}, "charge": "−1", "hydrogen_is": "H on metal", "metals_about_the_vacant_site_in_the_perfect_film": "In3", "atoms_within_4_Å_of_the_defect_or_described_below,_by_their_numbers_in_this_cell,_xyz_in_Å": "the vacant site: 1.18 -2.33 -0.07; H 179: 0.00 0.00 0.00; In 1: 0.89 -1.38 1.12; In 40: -1.61 0.79 1.07; In 15: 3.33 -2.64 0.04; In 13: 0.32 1.46 -1.75; O 90: -1.24 2.01 -0.58; O 155: -1.11 -1.15 1.89; In 7: -0.32 -4.12 -1.04; O 126: 2.10 0.46 1.49; O 111: -0.37 -0.30 -2.63; O 177: 3.07 -2.58 -2.06; In 12: 1.43 -1.44 -2.76; O 131: 2.74 -4.60 0.93; Ga 54: 1.21 -4.43 2.01; O 146: 2.23 0.41 -1.97; O 174: 1.76 2.42 -0.31; O 141: -0.32 -4.72 0.99; Ga 65: 2.90 0.85 -0.23; O 134: 1.31 -2.88 3.00; O 78: 1.53 -5.07 -1.53; O 125: -0.37 2.34 2.08; O 167: -0.08 -3.04 -2.89; Ga 64: 1.45 2.11 2.07; O 175: 4.05 -0.62 -0.06; O 161: -2.14 -2.77 -0.68; In 24: -2.02 -1.57 -2.52; O 82: -3.56 0.46 0.36; O 137: 4.24 -2.44 2.07; Ga 56: 2.61 -5.97 -0.35", "about_this_form": ["A wider search in r²SCAN has since found a lower form at this site and charge.", "In r²SCAN this form's highest filled level lies over the conduction edge or within 0.3 eV of it, so in a larger cell the band may take its electrons.", "Its H is bonded as at charge +1, and metals nearby trap the two further electrons. Except in Ga-rich films with no In, such forms nearly always lie over their site's form at +1 in HSE06, even with the Fermi level at the conduction edge."], "nuclei": [{"nucleus": "²H of atom 179", "is": "an H on metal", "neighbours_(and_how_many_O_each_metal_has)": "In at 1.99 Å (3 O), In at 2.09 Å (5 O), In at 2.31 Å (5 O); nearest O at 2.42 and 2.48 Å", "C_Q_MHz": {"r²SCAN": -0.029, "LAK": -0.03, "HSE06": -0.03}, "η": {"r²SCAN": 0.72, "LAK": 0.7, "HSE06": 0.71}}, {"nucleus": "¹⁷O of atom 126", "is": "the most changed O within 4 Å", "neighbours_(and_how_many_O_each_metal_has)": "Ga at 1.86 Å (4 O), Ga at 1.94 Å (5 O), In at 2.23 Å (3 O)", "from_the_defect_Å": 2.61, "in_the_perfect_film": "Ga at 1.87 Å (4 O), Ga at 1.97 Å (5 O), In at 2.09 Å (5 O)", "moved_from_there_Å": 0.33, "in_the_perfect_film_in_r²SCAN": {"C_Q_MHz": 5.56, "η": 0.29}, "C_Q_MHz": {"r²SCAN": 4.92, "LAK": 4.73, "HSE06": 5.01}, "η": {"r²SCAN": 0.28, "LAK": 0.25, "HSE06": 0.3}}, {"nucleus": "¹¹⁵In of atom 1", "is": "a metal with a share of the trapped electrons", "neighbours": "O at 2.15, 2.23 and 2.44 Å; H at 1.99 Å; nearest metal In at 2.95 Å", "from_the_defect_Å": 1.55, "in_the_perfect_film": "O at 2.05, 2.09, 2.10, 2.14 and 2.46 Å; nearest metal Ga at 3.23 Å", "moved_from_there_Å": 0.66, "s_electrons_gained_in_r²SCAN": 0.18, "in_the_perfect_film_in_r²SCAN": {"C_Q_MHz": -97, "η": 0.92}, "C_Q_MHz": {"r²SCAN": -318, "LAK": -330, "HSE06": -336}, "η": {"r²SCAN": 0.54, "LAK": 0.49, "HSE06": 0.53}}, {"nucleus": "¹¹⁵In of atom 15", "is": "a metal with a share of the trapped electrons", "neighbours": "O at 2.12, 2.14, 2.17, 2.23 and 2.24 Å; nearest metal In at 2.95 Å", "from_the_defect_Å": 2.17, "in_the_perfect_film": "O at 2.09, 2.15, 2.17, 2.19, 2.22 and 2.25 Å; nearest metal In at 3.16 Å", "moved_from_there_Å": 0.12, "s_electrons_gained_in_r²SCAN": 0.05, "in_the_perfect_film_in_r²SCAN": {"C_Q_MHz": -109, "η": 0.5}, "C_Q_MHz": {"r²SCAN": -81, "LAK": -77, "HSE06": -87}, "η": {"r²SCAN": 0.51, "LAK": 0.65, "HSE06": 0.5}}], "other_atoms_within_4_Å": {"columns": "the atom (and its neighbours), its distance from the defect in Å, C_Q in MHz in the perfect film in r²SCAN, the same here in r²SCAN, LAK and HSE06, and η here in r²SCAN", "rows": ["In 40 (5 O and 1 H, was 5 O) 2.09 239 201 200 213 0.85", "In 13 (5 O and 1 H, was 5 O) 2.31 307 297 294 311 0.75", "O 90 (In3) 2.43 6.67 5.92 5.49 6.20 0.57", "O 155 (In3Ga, was In3) 2.47 4.76 2.43 2.35 2.48 0.75", "In 7 (5 O, was 6 O) 2.52 -170 237 233 252 0.58", "O 111 (In3) 2.67 4.60 4.95 4.58 5.18 0.34", "O 177 (In3) 2.76 4.61 5.32 4.90 5.60 0.35", "In 12 (5 O) 2.85 258 -187 -184 -198 0.94", "O 131 (In2Ga2) 2.93 3.28 3.26 3.16 3.35 0.41", "Ga 54 (4 O) 2.95 -6.0 9.0 8.8 9.3 0.90", "O 146 (In3Ga) 3.00 1.93 2.23 2.18 2.25 0.77", "O 174 (InGa2) 3.00 3.84 3.18 3.06 3.24 0.58", "O 141 (In2Ga) 3.01 4.39 4.58 4.18 4.86 0.42", "Ga 65 (5 O) 3.04 21.2 22.7 22.8 23.4 0.53", "O 134 (In3Ga) 3.12 2.99 2.88 2.71 2.99 0.71", "O 78 (In2Ga) 3.12 6.24 6.25 5.83 6.49 0.14", "O 125 (InGa2) 3.16 5.92 6.03 5.63 6.25 0.53", "O 167 (In4) 3.17 3.39 3.58 3.41 3.71 0.48", "Ga 64 (4 O) 3.29 15.5 17.1 17.4 17.8 0.33", "O 175 (In3Ga) 3.34 -1.63 1.22 1.20 1.23 0.85", "O 161 (In4) 3.41 -1.75 -1.51 -1.33 -1.64 0.67", "In 24 (6 O) 3.60 -175 -177 -175 -186 0.69", "O 82 (In3) 3.61 4.28 4.43 4.02 4.73 0.47", "O 137 (In4) 3.74 2.41 2.45 2.23 2.65 0.12", "Ga 56 (4 O) 3.91 11.8 10.5 10.5 10.8 0.82"]}, "run_times": ["r²SCAN ground state, with core levels and field gradients, in VASP, 2 runs (180 atoms): 668 to 853 s each on 16 vCPUs (AMD EPYC).", "LAK ground state, with core levels and field gradients, in VASP (180 atoms): 901 s on 16 vCPUs (AMD EPYC).", "HSE06 ground state, with core levels and field gradients, in VASP (180 atoms): 3,128 s on 16 vCPUs (AMD EPYC)."]}